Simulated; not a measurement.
{"formula": "Ba4RhAuCl2", "space_group": "P2/m", "property": "electric field gradients and quadrupole couplings", "method": {"name": "r²SCAN+rVV10", "program": "dft", "known_error": "In our tests on 74 crystals, none a known magnet or with a U, 83 quadrupole couplings lay typically 10% from the measured ones, but small ones can be far off, and in four salts with nearly degenerate d orbitals Fe's Mössbauer splittings were mostly 1.6 to 3 times too large."}, "notes": ["The gradients are for atoms at rest. Vzz is the tensor's principal value of largest size. A coupling is the size of eQVzz/h, for the isotope's tabulated quadrupole moment Q (Stone, IAEA, INDC(NDS)-0833, 2021). A site's number counts its element's sites in the structure's order. The gradients are calculated with harder PAW data than usual, which can change the gradients at elements other than Au by about a tenth.", "Spin–orbit coupling is left out, which can move the gradients at and beside Au. In our tests it moved some heavy elements' by next to nothing, and Bi's in Bi₂Se₃ by over half.", "The gradients are those of the magnetic state, whose order, uneven filling of the orbitals or slight distortion can give a site a gradient or an asymmetry that the structure's symmetry forbids. Where it makes a site's atoms differ, the largest is given. An NQR line leaves out the hyperfine field of that order, which would split it."], "caution": "Some of these results are doubtful; see the notes after them.", "structure": {"cell": {"a": 7.716, "b": 4.459, "c": 8.313, "beta": 107.85}, "sites": [["Ba", "2m", 0.2401, 0, 0.7701], ["Ba", "2n", 0.2303, 0.5, 0.2263], ["Rh", "1a", 0, 0, 0], ["Au", "1e", 0.5, 0.5, 0], ["Cl", "1f", 0, 0.5, 0.5], ["Cl", "1g", 0.5, 0, 0.5]], "relaxed_in": "r²SCAN+rVV10", "starting_structure": "a calculated one from the Alexandria database"}, "values": {"sites": {"Ba1": {"Vzz_1e21_V_per_m2": -3.71, "asymmetry": 0.35, "isotope": "137Ba", "quadrupole_coupling_size_MHz": 21.2, "highest_NQR_line_MHz": 10.8}, "Ba2": {"Vzz_1e21_V_per_m2": -2.46, "asymmetry": 0.75, "isotope": "137Ba", "quadrupole_coupling_size_MHz": 14.1, "highest_NQR_line_MHz": 7.66}, "Rh": {"Vzz_1e21_V_per_m2": 2.06, "asymmetry": 0.71}, "Cl1": {"Vzz_1e21_V_per_m2": 0.57, "asymmetry": 0.42, "isotope": "35Cl", "quadrupole_coupling_size_MHz": 1.13, "highest_NQR_line_MHz": 0.581}, "Cl2": {"Vzz_1e21_V_per_m2": -0.92, "asymmetry": 0.79, "isotope": "35Cl", "quadrupole_coupling_size_MHz": 1.83, "highest_NQR_line_MHz": 1.0}}}, "ground_state": {"method": "r²SCAN+rVV10", "program": "dft", "energy_above_hull_meV_per_atom": 42, "magnetic_order": "ferromagnetic", "kind_of_order_is_decided_in_this_method": false}, "notes_on_the_results": {"notes": ["At Au, a coarser mesh of k-points changes the gradient by 22%.", "By Löwdin's projections, Au's d orbitals hold 9.69 electrons, and dxy + dx²−y² − (dxz + dyz)/2 − dz² is 0.00, with z along the axis of Vzz. These counts move charge from anions to cations, so they compare only between sites with like neighbours, and to about 0.03 electron. A positive imbalance makes Vzz more positive, but uneven p orbitals, which aren't counted, often outweigh it.", "At Ba1, Ba2, Rh, Cl1 and Cl2, a coarser mesh of k-points may change the gradient by up to a quarter, or by 0.04 × 10²¹ V/m² where it is small.", "The remaining notes are on the crystal's structure and ground state.", "The magnetic order is undecided, since no order with opposed spins was tried. DFT often gives a metal weak moments that the real one lacks, so this one's may not be real."]}, "run_times": {"this_property": ["r²SCAN+rVV10 single point with electric field gradients, 2 runs (8 atoms, spin-polarised, 800 eV cutoff): 8.4 min (686 k-points) and 29 min (1,440 k-points) on 16 vCPUs (Intel Xeon).", "r²SCAN+rVV10 single point (8 atoms, 336 k-points, spin-polarised): 1.7 min on 16 vCPUs (Intel Xeon).", "Together these used 10 vCPU-hours."]}}